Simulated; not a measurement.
{"formula": "U2OsAl3", "space_group": "P6_3/mmc", "property": "Raman spectrum", "method": {"name": "harmonic modes at Γ, from force constants by displacements in r²SCAN", "program": "The DFT code, with our own scripts for the modes and their symmetries", "known_error": "In our tests on 8 metals, half of 23 measured Raman lines were met within 2.1%, but three were 13 to 15% off."}, "notes": ["The lines' areas aren't calculated.", "Scattering by magnons is left out.", "The k-points can move a metal's low modes far: in our tests a denser mesh raised one by half in one metal, and made a large imaginary one real in another.", "The vibrations are calculated without spin–orbit coupling, which can shift them with such heavy atoms.", "The remaining notes are on the crystal's structure and ground state.", "A partly filled 5f shell has several states in r²SCAN, and a calculation can end in one that is up to 0.1 eV per atom above the lowest, with another gap and another ranking of the magnetic orders. In our tests, r²SCAN's volumes for metals with moments on uranium ran from 4% too small to 7% too large.", "DFT can miss strong correlation in the 5f bands of uranium, so the real states at the Fermi level may be quite different.", "r²SCAN can give a metal moments that are too large, or that the real one lacks, and can choose the wrong order."], "caution": "Some of these results are doubtful; see the notes after them.", "values": {"lines_allowed_by_symmetry": 7, "strongest_line_cm-1": null, "strongest_line_percent_of_area": null, "strongest_line_efficiency_1e-9_per_cm_per_sr": null, "total_efficiency_1e-9_per_cm_per_sr": null, "lines": [{"frequency_cm-1": 86, "symmetry": "E1g", "kinetic_energy_and_motion": "U 100%"}, {"frequency_cm-1": 91, "symmetry": "E2g", "kinetic_energy_and_motion": "U 96%"}, {"frequency_cm-1": 111, "symmetry": "A1g", "kinetic_energy_and_motion": "U 100%"}, {"frequency_cm-1": 197, "symmetry": "E2g", "kinetic_energy_and_motion": "Al 97%"}, {"frequency_cm-1": 291, "symmetry": "E1g", "kinetic_energy_and_motion": "Al 100%"}, {"frequency_cm-1": 322, "symmetry": "E2g", "kinetic_energy_and_motion": "Al 99%"}, {"frequency_cm-1": 428, "symmetry": "A1g", "kinetic_energy_and_motion": "Al 100%"}], "optical_modes_by_where_symmetry_allows_them": {"Raman": "2A1g + 2E1g + 3E2g", "infrared": "2A2u + 3E1u", "neither Raman nor infrared": "A2g + 2B1g + B1u + 3B2u + 3E2u"}}, "structure": {"cell": {"a": 5.438, "c": 8.829}, "sites": [["U", "4f", "1/3", "2/3", 0.0486], ["Os", "2a", 0, 0, 0], ["Al", "6h", 0.8377, 0.6754, 0.25]], "relaxed_in": "r²SCAN", "starting_structure": "a calculated one from the Materials Project"}, "ground_state": {"method": "r²SCAN", "program": "dft", "energy_above_hull_meV_per_atom": 0, "magnetic_order": "ferromagnetic"}, "notes_on_the_results": {"notes": ["In r²SCAN the crystal has no gap, so any laser would be in resonance.", "A separate calculation of its harmonic spectrum, by frozen waves, found no imaginary mode at its own wavevectors.", "The remaining notes are on the crystal's structure and ground state.", "The ground state's moments on uranium are the spins alone, without the orbital moments that spin–orbit coupling brings. The real moments on uranium, and their order, may be quite different, and in many such metals they vanish."]}, "run_times": {"this_property": ["r²SCAN finite-difference Γ-point phonons with their ground state (12 atoms, 486 k-points, spin-polarised): 7.2 min on 16 vCPUs (AMD EPYC)."]}}